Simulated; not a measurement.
{"formula": "Hf2SnC", "space_group": "P6_3/mmc", "property": "relaxed structure and ground state", "method": {"name": "PBE", "program": "dft", "in_general": "The crystal is relaxed with density functional theory in a plane-wave PAW code, using PBE, a GGA functional, with spin. DFT starts from a learned potential's guess (PET-MAD or PET-OMat) where that lies near the starting structure, and from the starting structure too where the guess goes far. A few collinear magnetic orders are tried wherever a moment survives, and the relaxation keeps the starting symmetry unless such an order lowers it. All this is at 0 K, for perfectly ordered crystals, without zero-point energy, spin–orbit coupling, a Hubbard U or long-range dispersion forces."}, "values": {"volume_Å3_per_atom": 17.54, "density_g_per_cm3": 11.54, "formation_energy_eV_per_atom": -0.752, "band_gap_eV": 0.0, "magnetic_order": "none"}, "structure": {"cell": {"a": 3.337, "c": 14.553}, "sites": [["Hf", "4f", "1/3", "2/3", 0.5847], ["Sn", "2c", "1/3", "2/3", 0.25], ["C", "2a", 0, 0, 0]], "relaxed_in": "PBE", "starting_structure": "a calculated one from the Materials Project", "before_relaxation": {"space_group": "P6_3/mmc", "cell": {"a": 3.327, "c": 14.416}, "sites": [["Hf", "4f", "1/3", "2/3", 0.5844], ["Sn", "2c", "1/3", "2/3", 0.25], ["C", "2a", 0, 0, 0]]}}, "notes_on_the_results": {"notes": ["Relaxed Hf₂SnC: space group P6_3/mmc, 8 atoms in the primitive cell, 17.54 Å³ per atom, 11.54 g/cm³", "Neighbours: Hf has 3 C at 2.29 Å, 3 Sn at 3.08 Å and 9 Hf (3 at 3.13 and 6 at 3.34 Å). Sn has 6 Hf at 3.08 Å and 6 Sn at 3.34 Å [anticuboctahedron]. C has 6 Hf at 2.29 Å [CHf₆ octahedron, angles 86 to 94°].", "Formation energy: −0.752 eV per atom, from hcp Hf (space group P6_3/mmc), grey Sn (space group Fd-3m) and graphite (space group P6_3/mmc).", "Magnetism: no moments. No lower state came from starting with parallel spins.", "Band gap (PBE): none, so it is a metal. The density of states at the Fermi level, averaged over about 0.1 eV, is 0.41 per eV per atom."]}, "run_times": {"this_calculation": ["PBE single point, 5 runs (8 atoms): from 4 s (363 k-points, light settings) to 8 s (900 k-points) on 4 vCPUs (AMD EPYC), summing to 28 s.", "PBE relaxation, 2 runs (8 atoms): 7 s (363 k-points, 6 steps) and 14 s (900 k-points, 5 steps) on 4 vCPUs (AMD EPYC).", "PBE single point with band energies (8 atoms, 432 k-points, bands at 150 k-points): 10 s on 4 vCPUs (AMD EPYC).", "Together these used 3.9 vCPU-minutes."]}}